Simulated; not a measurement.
{"formula": "Tl2AtBr", "space_group": "R-3m", "property": "refractive index and optical absorption", "method": {"name": "r²SCAN with spin–orbit coupling, by independent particles, with the shift that would give HSE06's gap without the coupling, and without excitons, local fields or phonons", "program": "dft", "known_error": "In our tests it missed 15 measured gaps of compounds of Tl, Pb or Bi by 0.4 eV on average, mostly too low, and eight refractive indices were 4% too high."}, "notes": ["Each transition is smeared by 0.1 eV, which limits how well an onset is placed.", "In our tests on five halides of Tl or Pb, HSE06's gap with the coupling was 0.4 to 1.0 eV narrower than the measured one.", "The remaining notes are on the crystal's structure and ground state.", "Nearly all the compounds of At from which the hull is built are copies of like elements' compounds, so a missing competing phase is likelier than usual.", "Spin–orbit coupling, left out unless a result names it, is strong in At. In our r²SCAN tests it raised four astatides' formation energies by 0.2 eV per At atom, lowered KAtF₄'s by as much, and narrowed the astatides' gaps by up to 0.9 eV.", "Without spin–orbit coupling, the gap in r²SCAN+rVV10 of a halide of Tl or Pb is typically about 10% too narrow.", "With spin–orbit coupling a gap in r²SCAN+rVV10 is usually too narrow, so it needn't be nearer the real one than the gap without."], "caution": "Some of these results are doubtful; see the notes after them.", "values": {"refractive_index_at_long_wavelengths": 2.59, "electronic_permittivity": 6.73, "refractive_index_at_589_nm": 3.11, "refractive_index_at_589_nm_by_polarisation": {"across c": 3.15, "along c": 3.04}, "birefringence_at_long_wavelengths": 0.034, "birefringence_at_589_nm": 0.11, "abbe_number": null, "onset_of_direct_absorption_at_1_per_μm_eV": 1.82, "onset_above_band_gap_eV": 0.18, "onset_of_direct_absorption_at_10_per_μm_eV": 2.43, "direct_absorption_at_589_nm_per_μm": 4.4, "efficiency_of_an_ideal_solar_cell_0.5_μm_thick_by_direct_absorption_percent": 25.3}, "structure": {"cell": {"a": 4.874, "c": 23.142}, "sites": [["Tl", "6c", 0, 0, 0.2416], ["At", "3a", 0, 0, 0], ["Br", "3b", 0, 0, 0.5]], "relaxed_in": "r²SCAN+rVV10", "starting_structure": "a guess, made by putting other elements into another crystal's structure, with its cell estimated from like compounds, by learned potentials and a fit to DFT's volumes"}, "ground_state": {"method": "r²SCAN+rVV10", "program": "dft", "energy_above_hull_meV_per_atom": 28, "magnetic_order": "none"}, "notes_on_the_results": {"notes": ["Every transition is moved up by 0.24 eV, which without the coupling would make the least direct gap 2.27 eV, as in HSE06. The coupling narrows r²SCAN's least direct gap by 0.63 eV, to 1.39 eV, which the shift makes 1.64 eV. It narrows r²SCAN's band gap by 0.63 eV, and the same change turns the 2.27 eV in HSE06 into 1.64 eV.", "The polarisations' onsets lie close together: their spread, from where one reaches 1 per μm to where all do, is 0.04 eV.", "Up to 9 eV, the mean ε₂, smoothed by 0.1 eV, has peaks of 8.6 at 3.5 eV, 8.2 at 4.6 eV and 4.1 at 8.2 eV.", "Light of 589 nm lies above the direct gap, so the index there is the real part of a complex one, which we haven't tested and which can change fast with the wavelength. The mean index rises by 0.3181 from 656 to 486 nm, for an Abbe number of 6.7, which doesn't count, since the crystal absorbs at or near those wavelengths.", "Sunlight (AM1.5G) offers 24.5 mA/cm² above the band gap of 1.64 eV, of which a film 500 nm thick on a mirror, with no reflection at its front, absorbs 20.6. With only the radiative loss of a perfect absorber with that gap, a film's efficiency would be 25.3%.", "Without the coupling, by the same functional and shift, absorption would reach 1 per μm at 2.40 eV, which is 0.13 eV above its band gap of 2.27 eV; the index at 589 nm would be 2.67; a film's efficiency would be 13.9%."]}, "run_times": {"this_property": ["r²SCAN single point, 2 runs (4 atoms): 4 s (64 k-points) and 6 s (256 k-points) on 4 vCPUs (Intel Xeon).", "r²SCAN single point with band energies, 2 runs (4 atoms, 64 k-points): 4 s (bands at 9 k-points) and 7 s (bands at 48 k-points) on 4 vCPUs (Intel Xeon).", "HSE06 single point (4 atoms, 64 k-points): 7 s on 16 vCPUs (Intel Xeon).", "r²SCAN+SOC single point with band energies (4 atoms, 64 k-points, with a search for the band edges over many further k-points): 24 s on 16 vCPUs (Intel Xeon).", "r²SCAN+SOC single point with independent-particle optics (4 atoms, 108 k-points, 13,500-point k-mesh for the optics, 56 empty bands): 20 min on 16 vCPUs (Intel Xeon).", "r²SCAN single point with independent-particle optics (4 atoms, 108 k-points, 13,500-point k-mesh for the optics, 28 empty bands): 2.5 min on 16 vCPUs (Intel Xeon).", "r²SCAN single point with independent-particle optics (4 atoms, 108 k-points, 28 empty bands, k·p interpolation between the k-points): 50 s on 4 vCPUs (Intel Xeon).", "Together these used 6.1 vCPU-hours."]}}